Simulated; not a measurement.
{"formula": "OsGa2", "space_group": "Fddd", "property": "large polarons", "method": {"name": "r²SCAN, by Fröhlich's model and Feynman's solution of it, from the band masses, the Born charges and the vibrations at Γ", "program": "dft", "known_error": "In our tests on six simple semiconductors and halides, the electrons' coupling lay within 20% of the value that follows from measurements in five (listed by Devreese, arXiv:cond-mat/0004497) and was half of it in CuCl (whose measured phonon we took from memory), and holes, edges of d or f bands and compounds of Pb, Bi or Po weren't tested."}, "notes": ["Spin–orbit coupling is left out. Where an edge is made of the levels of Os, other than s levels, it can change that carrier's mass severalfold, and the other values change with the mass.", "Masses are in electron masses, at the polar phonons' energy from each band edge, and α is the Fröhlich coupling. The model leaves out short-range forces, which can trap a carrier whatever its α.", "Here k is in the reciprocal vectors of the cell that is given.", "The remaining notes are on the crystal's structure and ground state.", "In an intermetallic compound, boride, carbide or silicide of a transition metal, the gap in r²SCAN can be too wide as well as too narrow."], "caution": "Some of these results are doubtful; see the notes after them.", "values": {"electron_frohlich_coupling": null, "electron_polaron_binding_meV": null, "electron_polaron_mass_m_e": null, "hole_frohlich_coupling": 0.287, "hole_polaron_binding_meV": 7.1, "hole_polaron_mass_m_e": 0.21, "mean_longitudinal_polar_phonon_meV": 24}, "structure": {"origin_choice": 2, "cell": {"a": 4.718, "b": 8.256, "c": 8.706}, "sites": [["Os", "8a", 0.125, 0.125, 0.125], ["Ga", "16f", 0.125, 0.4577, 0.125]], "relaxed_in": "r²SCAN", "starting_structure": "a calculated one from the Materials Project"}, "ground_state": {"method": "r²SCAN", "program": "dft", "energy_above_hull_meV_per_atom": 60, "magnetic_order": "none"}, "notes_on_the_results": {"notes": ["ε∞ is 22.06 and ε₀ is 54.4, and 1/ε∞ − 1/ε₀, as a mean over directions, is 0.0261. The longitudinal polar modes that screen most lie between 13 and 35 meV.", "Electrons, at a point near k = (0.6, 0.05, 0): the conductivity mass is 1.9, and α uses ⟨√m⟩² = 2.0. Summed over the polar modes, α is 0.90, and with a mean phonon of 25 meV the length √(ħ/2mω) is 8.7 Å. The polaron is bound by 22.4 meV, and its mass is 2.2. With the band's anisotropy, the coupling is taken to add to the polaron's mass as α = 1.00 would in a round band. By direction and band, the masses run from about 1.2 to 4.8 or more, so one mass stands for them only roughly. None of these numbers for the electrons counts as a value, since in r²SCAN another valley at the zone-boundary point k = (0.5, 0.5, 0.5), or a flat stretch of the band, lies within 0.05 eV of their edge, and the model leaves that out.", "Holes, at Γ: the conductivity mass is 0.20, and α uses ⟨√m⟩² = 0.22. Summed over the polar modes, α is 0.29, and with a mean phonon of 25 meV the length √(ħ/2mω) is 26.6 Å. The polaron is bound by 7.1 meV, and its mass is 0.21. With the band's anisotropy, the coupling is taken to add to the polaron's mass as α = 0.33 would in a round band. By direction and band, the masses run from about 0.11 to 0.35 or more, so one mass stands for them only roughly. Another valley at the zone-boundary point k = (0.5, 0.5, 0.5), 0.13 eV further from the gap, is left out.", "With so narrow a calculated gap, ε∞ and a light band's mass can be far off, and the polarons' values with them.", "The remaining notes are on the crystal's structure and ground state.", "Learned potentials relaxed some other structures of this formula and put them higher, and DFT didn't calculate them, so one may still be lower."]}, "run_times": {"this_property": ["r²SCAN DFPT Γ-point phonons, permittivity and Born charges with their ground state (6 atoms, 256 k-points, further k-points of its own for the field's response): 42 s on 16 vCPUs (Intel Xeon).", "r²SCAN single point with band energies, 8 runs (6 atoms, 256 k-points): from 6 s (bands at 15 k-points) to 16 s (bands at 197 k-points) on 4 vCPUs (Intel Xeon), summing to 67 s.", "Together these used 16 vCPU-minutes."]}}